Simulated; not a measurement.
{"formula": "KOH", "space_group": "P2_1/c", "property": "relaxed structure and ground state", "method": {"name": "r²SCAN+rVV10", "program": "dft", "in_general": "The crystal is relaxed with density functional theory in a plane-wave PAW code, using r²SCAN+rVV10, with spin. That is r²SCAN, a meta-GGA functional, with the nonlocal rVV10 term for dispersion forces. DFT starts from a learned potential's guess (PET-MAD or PET-OMat) where that lies near the starting structure, and from the starting structure too where the guess goes far. A few collinear magnetic orders are tried wherever a moment survives, and the relaxation keeps the starting symmetry unless such an order lowers it. All this is at 0 K, for perfectly ordered crystals, without zero-point energy, spin–orbit coupling or a Hubbard U.", "caveats": ["When hot, KOH is cubic, with its OH ions oriented at random. This is an ordered monoclinic form."]}, "structure": {"cell": {"a": 5.533, "b": 3.946, "c": 7.776, "beta": 110.77}, "sites": [["K", "4e", 0.2213, 0.2487, 0.4306], ["O", "4e", 0.2913, 0.7322, 0.1989], ["H", "4e", 0.4347, 0.6075, 0.7336]], "relaxed_in": "r²SCAN+rVV10", "starting_structure": "a measured one, of the deuterated compound, from the Crystallography Open Database", "before_relaxation": {"space_group": "P2_1/c", "cell": {"a": 5.903, "b": 3.942, "c": 7.922, "beta": 113.95}, "sites": [["K", "4e", 0.205, 0.243, 0.441], ["O", "4e", 0.266, 0.736, 0.211], ["H", "4e", 0.431, 0.639, 0.737]]}}, "values": {"volume_Å3_per_atom": 13.23, "density_g_per_cm3": 2.35, "formation_energy_eV_per_atom": -1.481, "cohesive_energy_eV_per_atom": 3.52, "band_gap_eV": 4.6, "least_direct_gap_eV": 4.62, "magnetic_order": "none"}, "measured": ["Measured at an unlisted temperature: a = 5.903 Å, b = 3.942 Å, c = 7.922 Å and β = 113.95° (Mach et al., Zeitschrift für anorganische und allgemeine Chemie 553, 187, 1987; COD 1538672). That crystal had deuterium in place of hydrogen. The relaxed volume is 5.8% smaller. In the measured cell, the relaxed fractional coordinates put every atom within 0.21 Å of its measured place."], "notes_on_the_results": {"notes": ["Relaxed KOH: space group P2_1/c, 12 atoms in the primitive cell, 13.23 Å³ per atom, 2.35 g/cm³", "Neighbours: K has 7 O at 2.65 to 3.20 Å. O has 1 H at 0.97 Å and 7 K at 2.65 to 3.20 Å. H has 1 O at 0.97 Å, and faces 1 O at 1.95 Å (O–H···O 177°). The shortest K–K distance is 3.49 Å.", "The strongest bonds, judged by their lengths, form a three-dimensional network, which would be layers without the K–O bonds of 3.17 Å or more.", "DFT ends in this structure both from the starting structure and from a learned potential's guess.", "Formation energy: −1.481 eV per atom, from bcc K (space group Im-3m), O₂ molecules and H₂ molecules.", "Cohesive energy: 3.52 eV per atom, from free atoms. The elements' own are K 0.92, O 2.85, H 2.34.", "Magnetism: no moments survive from a start with parallel spins.", "Band gap (r²SCAN+rVV10): 4.60 eV, indirect, from the zone-boundary point k = (0.5, 0, 0) to Γ. The least direct gap is 4.62 eV, at Γ. Here k is in the reciprocal axes of the conventional cell."]}, "run_times": {"this_calculation": ["r²SCAN+rVV10 single point, 2 runs (12 atoms, spin-polarised): 14 s (60 k-points) and 16 s (50 k-points) on 4 vCPUs (AMD EPYC).", "r²SCAN+rVV10 single point (12 atoms, 240 k-points): 5 s on 16 vCPUs (AMD EPYC).", "r²SCAN+rVV10 relaxation (12 atoms, 60 k-points, 8 steps): 16 s on 16 vCPUs (AMD EPYC).", "r²SCAN+rVV10 relaxation (12 atoms, 36 k-points, 8 steps): 56 s on 4 vCPUs (AMD EPYC).", "r²SCAN+rVV10 single point with band energies (12 atoms, 60 k-points, bands at 135 k-points): 4 s on 16 vCPUs (AMD EPYC).", "r²SCAN+rVV10 single point with band energies (12 atoms, 60 k-points, bands at 22 k-points): 12 s on 4 vCPUs (Intel Xeon).", "Together these used 13 vCPU-minutes."]}}